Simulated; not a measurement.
{"formula": "Pt2GeO6", "space_group": "C2/m", "property": "lattice thermal conductivity", "of": {"temperature_K": 600}, "method": {"name": "the phonons' Boltzmann equation with three-phonon, four-phonon and isotope scattering, and wave-like tunnelling between branches, on forces from r²SCAN+rVV10", "program": "The DFT code, phono3py 4.13 and FourPhonon 1.3, with our own scripts for the force constants", "known_error": "In our test of r²SCAN+rVV10 near 300 K on 14 crystals of layers or chains, and none of molecules, it was typically a factor of 1.4 from the measured value, and mostly too high."}, "notes": ["The conductivity is a mean over directions, for the perfect lattice as it is at 0 K, whether or not that survives to this temperature.", "The force constants were fitted to the forces in 158 randomly displaced supercells, with Born charges found by perturbation theory with r²SCAN.", "Across weak bonds the value is the least sure: in three layered crystals, other random supercells moved it by 11 to 24%, and the ratio of the best direction to the worst by up to 37%.", "The strongest bonds set the cubic forces' share, which says little of a loosely held atom.", "The carriers' medians are weighted by the heat that each mode carries, and that of the free path needn't be the product of the other two. These medians follow whichever modes still carry the heat, so more scattering can raise them.", "The carriers' speed along a direction is only its part that way, and the figures that name no direction are of the mean.", "Branches are counted from the lowest at each wavevector.", "The phonons' mesh has 810 wavevectors, and a listed mode's share of the heat is that of all its equivalent wavevectors together. The modes nearest Γ also stand for the longer waves that the mesh misses, so their shares, and those of the lowest frequencies, depend on the mesh.", "Tunnelling between branches is in the conductivity, and is left out of the shares of the heat and of the medians.", "The grains' walls are taken to scatter every phonon. The values by axis within one grain include tunnelling.", "The crystal is taken as perfectly ordered, and any mixing of its elements on one kind of site, as in a solid solution, would usually lower the conductivity, and greatly if their masses differ widely.", "Wavevectors q are in the reciprocal axes of the conventional cell.", "The values leave out spin–orbit coupling.", "The remaining notes are on the crystal's structure and ground state.", "In our tests on compounds of Rh, Ir, Pd, Pt or Au with oxygen or a halogen, the gap in r²SCAN+rVV10 was typically 30 to 50% narrower than HSE06's, which may itself be too wide."], "values": {"conductivity_W_per_m_K": 26, "conductivity_by_axis_W_per_m_K": {"a": 17, "b": 45, "c": 14}, "principal_conductivities_W_per_m_K": [1.6, 32, 45], "isotopically_pure_conductivity_W_per_m_K": 26, "conductivity_in_100_nm_grains_W_per_m_K": 16, "conductivity_by_axis_within_one_100_nm_grain_W_per_m_K": {"a": 9.4, "b": 29, "c": 7.6}, "frequency_below_which_heat_is_carried_in_100_nm_grains_cm-1": {"50%": 105, "90%": 225}, "percent_of_heat_by_the_lowest_three_branches_in_100_nm_grains": 56, "lattice_thermal_diffusivity_mm2_per_s": 8.0, "isochoric_heat_capacity_MJ_per_m3_K": 3.28, "heat_carriers": {"median_free_path_nm": 48, "median_speed_km_per_s": 3.8, "median_lifetime_ps": 13, "percent_of_heat_capacity_that_carries_half_the_heat": 2.4}, "heat_carriers_along_the_best_direction": {"median_speed_km_per_s": 3.1, "median_lifetime_ps": 11, "percent_of_heat_capacity_that_carries_half_the_heat": 2.4}, "heat_carriers_along_the_worst_direction": {"median_speed_km_per_s": 1.3, "median_lifetime_ps": 21, "percent_of_heat_capacity_that_carries_half_the_heat": 0.26}, "frequency_below_which_heat_is_carried_cm-1": {"50%": 85, "90%": 200}, "percent_of_heat_by_frequency_cm-1": {"0 to 50": 25, "50 to 75": 20, "75 to 100": 16, "100 to 125": 11, "125 to 150": 8, "150 to 175": 4, "175 to 200": 7, "200 to 225": 4, "225 to 250": 2, "over 250": 4}, "percent_of_heat_by_branch": {"1": 17, "2": 22, "3": 28, "4": 11, "5": 8, "6": 4, "7 to 27": 9}, "modes_that_carry_the_most_heat": [{"branch": 3, "at": "q = (0, 0, 1/9)", "equivalent_wavevectors": 2, "frequency_cm-1": 33, "speed_km_per_s": 6.7, "lifetime_ps": 130, "percent_of_heat": 3.6}, {"branch": 3, "at": "q = (1/3, 0, 0)", "equivalent_wavevectors": 2, "frequency_cm-1": 49, "speed_km_per_s": 6.7, "lifetime_ps": 58, "percent_of_heat": 2.5}, {"branch": 3, "at": "q = (0, 1/15, 0)", "equivalent_wavevectors": 2, "frequency_cm-1": 47, "speed_km_per_s": 6.3, "lifetime_ps": 74, "percent_of_heat": 2.2}, {"branch": 2, "at": "q = (0, 1/15, 1/9)", "equivalent_wavevectors": 4, "frequency_cm-1": 37, "speed_km_per_s": 4.0, "lifetime_ps": 85, "percent_of_heat": 1.7}, {"branch": 2, "at": "q = (1/3, 1/15, 0)", "equivalent_wavevectors": 4, "frequency_cm-1": 42, "speed_km_per_s": 4.0, "lifetime_ps": 71, "percent_of_heat": 1.7}, {"branch": 3, "at": "q = (1/3, 1/15, −1/9)", "equivalent_wavevectors": 4, "frequency_cm-1": 53, "speed_km_per_s": 6.1, "lifetime_ps": 35, "percent_of_heat": 1.7}, {"branch": 3, "at": "q = (0, 1/15, 1/9)", "equivalent_wavevectors": 4, "frequency_cm-1": 57, "speed_km_per_s": 6.4, "lifetime_ps": 25, "percent_of_heat": 1.3}, {"branch": 3, "at": "q = (1/3, 1/15, 0)", "equivalent_wavevectors": 4, "frequency_cm-1": 69, "speed_km_per_s": 6.4, "lifetime_ps": 21, "percent_of_heat": 1.3}], "heat_capacity_weighted_anharmonic_linewidth_percent_of_frequency": 1.5, "cubic_forces_at_classical_thermal_displacements_percent_of_harmonic": 16, "four_phonon_percent_of_heat_carrying_phonons_scattering": 7, "tunnelling_percent_of_conductivity": 1}, "structure": {"cell": {"a": 12.246, "b": 3.026, "c": 5.577, "beta": 95.34}, "sites": [["Pt", "4i", 0.3368, 0, 0.6712], ["Ge", "2a", 0, 0, 0], ["O", "4i", 0.1535, 0, 0.089], ["O", "4i", 0.1731, 0, 0.568], ["O", "4i", 0.4984, 0, 0.7755]], "relaxed_in": "r²SCAN+rVV10", "starting_structure": "a calculated one from the Alexandria database"}, "ground_state": {"method": "r²SCAN+rVV10", "program": "dft", "energy_above_hull_meV_per_atom": 107, "magnetic_order": "none"}, "notes_on_the_results": {"notes": ["The direction of the lowest principal value lies 39° from c.", "The conductivity would be 10% higher without four-phonon scattering, and 11% lower in the relaxation-time approximation.", "Our own correction for the longest sound waves, which phono3py's mesh samples poorly, gives 9% of the conductivity.", "By the fitted force constants, the lowest optical mode at Γ is 110 cm⁻¹, with 88% of its kinetic energy on Pt and 12% on O; and the lowest mode of the waves that double the cell, at q = (1, 0, 1/2), is 33 cm⁻¹, with 70% of its kinetic energy on Pt, 17% on O and 13% on Ge. Under 40 cm⁻¹ the fit can be off by tens of cm⁻¹, and can hide a weak instability. A mode can be low because its atoms are heavy, so these shares needn't show which atom is held most loosely.", "A separate calculation of its harmonic spectrum, by frozen waves, found no imaginary mode at its own wavevectors."]}, "run_times": {"this_property": ["Drawing of randomly displaced supercells: 2 s on 4 vCPUs (AMD EPYC).", "r²SCAN+rVV10 single point, 132 runs: from 4 s (27 atoms, 24 k-points) to 18 s (45 atoms, 3×3×3 k-mesh) on 16 vCPUs (AMD EPYC), summing to 23 min.", "r²SCAN+rVV10 single point, 30 runs: from 13 s (27 atoms, 18 k-points) to 19 s (36 atoms, 12 k-points) on 4 vCPUs (AMD EPYC), summing to 7.4 min.", "r²SCAN DFPT permittivity and Born charges with their ground state (9 atoms, 162 k-points, further k-points of its own for the field's response): 10 s on 16 vCPUs (AMD EPYC).", "phono3py and FourPhonon, phonon Boltzmann transport with three-phonon scattering and randomly sampled four-phonon processes, after a fit of force constants to given forces (9 atoms, 810 three-phonon q-points): 3.2 min on 16 vCPUs (Intel Xeon).", "Together these used 7.5 vCPU-hours."]}}